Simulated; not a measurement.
{"formula": "Na3Cr3SnS8", "space_group": "R-3m", "property": "refractive index and optical absorption", "method": {"name": "r²SCAN by independent particles, moved to HSE06's gap, without excitons, local fields, phonons or spin–orbit coupling", "program": "dft", "known_error": "We have no test on magnets, and in our tests on 54 other crystals with direct gaps over 1.2 eV, it missed the refractive index measured below the gap by 3% on average."}, "notes": ["In a magnet one shift for all transitions is crude, and those within an ion's own shell, which colour many such crystals, are missing. Its magnetic order, with its orbitals, has less symmetry than the given structure, and so adds to any difference between polarisations. Domains, or warmth, would average that part out.", "HSE06 can open a false gap in a magnetic chalcogenide, pnictide or intermetallic compound of V, Cr, Fe, Co or Ni that is really a metal, or make a real gap far too wide: in one of our tests three times the measured one.", "The onsets share the error of HSE06's gap. In our tests on 44 magnetic insulators of 3d metals, HSE06 missed the measured gap, mostly an edge of absorption, by 0.7 eV on average, and was usually too wide.", "The remaining notes are on the crystal's structure and ground state.", "r²SCAN can choose the wrong magnetic order, or give one to a crystal that really has none."], "caution": "Some of these results are doubtful; see the notes after them.", "values": {"refractive_index_at_long_wavelengths": 2.59, "electronic_permittivity": 6.71, "refractive_index_at_589_nm": 2.93, "refractive_index_at_589_nm_by_polarisation": {"across c": 3.1, "along c": 2.56}, "birefringence_at_long_wavelengths": 0.315, "birefringence_at_589_nm": 0.552, "abbe_number": null, "onset_of_direct_absorption_at_1_per_μm_eV": 2.16, "onset_above_band_gap_eV": 0.09, "onset_of_direct_absorption_at_10_per_μm_eV": 2.82, "direct_absorption_at_589_nm_per_μm": 0.43, "efficiency_of_an_ideal_solar_cell_0.5_μm_thick_by_direct_absorption_percent": 17.9}, "structure": {"cell": {"a": 7.158, "c": 19.733}, "sites": [["Na", "9d", 0.5, 0, 0.5], ["Cr", "9e", 0.5, 0, 0], ["Sn", "3a", 0, 0, 0], ["S", "6c", 0, 0, 0.267], ["S", "18h", 0.1596, 0.8404, 0.5978]], "relaxed_in": "r²SCAN", "starting_structure": "a calculated one from the Alexandria database"}, "ground_state": {"method": "r²SCAN", "program": "dft", "energy_above_hull_meV_per_atom": 3, "magnetic_order": "antiferromagnetic"}, "notes_on_the_results": {"notes": ["Every transition is moved up by 0.47 eV, which makes the least direct gap 2.08 eV, as in HSE06. That is also its band gap.", "The transition across r²SCAN's least direct gap is weak: its Kane energy 2|p|²/m is 0.65 eV, as a mean over polarisations (0.97 across c and 0.00 along c). That is summed over the 4 transitions within about 0.03 eV of the lowest. The first transition at that point whose mean Kane energy is 1 eV or more lies 1.47 eV higher.", "Some polarisation reaches 1 per μm at 2.12 eV, and at 2.63 eV all of them do, a spread of 0.50 eV. By axis, it is first reached at 2.13 eV across c and 2.62 eV along c.", "Up to 9 eV, the mean ε₂, smoothed by 0.1 eV, has peaks of 6.8 at 3.7 eV, 8.2 at 4.7 eV and 6.6 at 6.7 eV.", "Light of 589 nm lies above the direct gap, so the index there is the real part of a complex one, which we haven't tested and which can change fast with the wavelength. The mean index rises by 0.2780 from 656 to 486 nm, for an Abbe number of 7.0, which doesn't count, since the crystal absorbs at or near those wavelengths.", "Sunlight (AM1.5G) offers 12.9 mA/cm² above the band gap of 2.08 eV, of which a film 500 nm thick on a mirror, with no reflection at its front, absorbs 11.0. With only the radiative loss of a perfect absorber with that gap, a film's efficiency would be 17.9%.", "The order of its spins splits polarisations that the given structure makes alike, so the spread of the onsets is unsure, and the birefringence may owe something to that order.", "The remaining notes are on the crystal's structure and ground state.", "In its magnetic order, a distortion shifts atoms by up to 0.02 Å, which is averaged out in the structure that is given.", "Without a U, the gap in r²SCAN of a compound with moments on an open d shell can be several times too narrow."]}, "run_times": {"this_property": ["HSE06 single point with band energies (30 atoms, 18 k-points, bands at 6 k-points, spin-polarised): 2.7 min on 32 vCPUs (Intel Xeon).", "r²SCAN single point with independent-particle optics (30 atoms, 100 k-points, 274 bands, k·p interpolation between the k-points, spin-polarised): 3.4 min on 16 vCPUs (AMD EPYC).", "r²SCAN single point with independent-particle optics (30 atoms, 100 k-points, 1 k-point for the optics, 78 empty bands, spin-polarised): 62 s on 16 vCPUs (AMD EPYC).", "Together these used 2.6 vCPU-hours."]}}